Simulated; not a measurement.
{"formula": "Mn3Ni5", "space_group": "Cmmm", "property": "magnetic ground state among collinear orders", "method": {"name": "r²SCAN", "program": "dft", "known_error": "On metals of V to Ni other than oxides and halides in our tests, it told rightly whether a magnet has a net moment or is an antiferromagnet in 82 of 96, made strong magnets' net moments 14% too large on average, and gave moments to 13 of 22 that have no magnetic order. Its competing phases and elements may have used one too. Put on one zero, their energies agreed within 0.13 meV per atom in nine of ten, but about one magnetic run in fifty ended in another state."}, "notes": ["The moments are spins alone, and a site's is that within a sphere whose radius is about 0.4 of its atom's shortest bond.", "A label such as Mn1 counts that element's sites, in the structure's order.", "Moments that are too large can reverse the polarisation's sign, as they do in iron.", "In our tests r²SCAN made most magnetic metals' net moments too large, a few by over half. A weak moment can be several times too large, and even a large one may not be real.", "r²SCAN's large moments on Mn made several metals' volumes over 5% too large in our tests."], "caution": "Some of these results are doubtful; see the notes after them.", "values": {"magnetic_order": "ferrimagnetic", "kind_of_order_is_decided_in_this_method": true, "net_moment_μB_per_formula_unit": 5.9, "magnetisation_T": 0.75, "site_moments_μB": {"Mn1": -3.59, "Mn2": 3.51, "Ni1": 0.85, "Ni2": 0.48, "Ni3": 0.45}, "spin_polarisation_at_fermi_level_percent": -52, "list_of_orders": [{"order": "the ground state's order (spins opposed in all of the Mn1–Mn2 pairs at 2.58 Å, none of the Mn2–Mn2 pairs at 3.57 Å and none of the Mn1–Mn1 pairs at 3.58 Å)", "energy_meV_per_magnetic_atom": -104}, {"order": "parallel spins", "energy_meV_per_magnetic_atom": 0}, {"order": "spins opposed in all of the Mn1–Mn2 pairs at 2.58 Å, half of the Mn2–Mn2 pairs at 3.57 Å and none of the Mn1–Mn1 pairs at 3.58 Å", "energy_meV_per_magnetic_atom": 41}]}, "structure": {"cell": {"a": 7.121, "b": 7.219, "c": 3.577}, "sites": [["Mn", "2a", 0, 0, 0], ["Mn", "4j", 0, 0.2573, 0.5], ["Ni", "2b", 0.5, 0, 0], ["Ni", "4e", 0.25, 0.25, 0], ["Ni", "4h", 0.2513, 0, 0.5]], "relaxed_in": "r²SCAN", "starting_structure": "a calculated one from the Alexandria database"}, "ground_state": {"method": "r²SCAN", "program": "dft", "energy_above_hull_meV_per_atom": 29}, "notes_on_the_results": {"notes": ["By their coarse meshes of k-points, the list's energies can be several meV off.", "The polarisation is averaged over about 0.1 eV, and is negative since it favours the minority spin.", "Spins are parallel out to 2.50 Å, and opposed in all of the Mn1–Mn2 pairs at 2.58 Å and in none of the Mn2–Mn2 pairs at 3.50 Å. That leaves out the Ni atoms with smaller moments.", "This is the lowest state found from 21 collinear starts. The list's distances and energies, per magnetic atom, are from rougher runs with fewer k-points, on one structure close to the final one. With the two compared states relaxed and with the full k-points, this state lies 23 meV per magnetic atom below parallel spins. The list leaves out further states, from +59 up. The atoms that count as magnetic here are all of the Mn and 1/5 of the Ni."]}}